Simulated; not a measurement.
{"material": "amorphous SiO₂/largely crystalline HfO₂ with an oxide layer of 50% Nb and 50% Tb", "family": "dipole layers between amorphous silica and largely crystalline hafnia", "design": {"dopant": "Nb", "codopant": "Tb", "share": 50}, "added_cations_1e14_per_cm2": {"Nb": 3.63, "Tb": 3.63}, "method": "Learned potentials made this structure. NEP89 quenched the two films, and PET-MAD relaxed them, and then, with every mass set to 25 u, melted the middle of the stack at 5000 K, held it at 3200 K for 4.5 ps, cooled it to 1400 K in 9 ps and then to 100 K, and relaxed it. r²SCAN in our DFT code at 500 eV (PAW, Γ point, dipole correction) then relaxed it for up to 12 steps, towards 0.12 eV/Å. Atoms tagged 0 stayed where the potentials put them, and those tagged 2 moved as one body. The undoped stacks' and crystalline oxides' values were calculated beforehand in our DFT code, with the same PAW files. A threshold shift is the vacuum step of a blank, which is the same stack with a layer of HfO₂, less this stack's. The learned potential is poor for open 4f shells, so it melted Y in place of Tb, and only the DFT relaxation tells the two apart. There Tb is trivalent, with its 4f electrons held in the core, so their levels are left out of the gap.", "check_against_measurements": "This method missed its check: for six elements, differences between mean shifts were 0.32 V off, where 0.25 was allowed and predicting no change gives 0.44. That supports a large change's direction, and not its size. The other quantities are unchecked. No measured shift was compared for Nb. No measured shift was compared for Tb.", "limits": "There is no silicon channel, gate metal or fixed charge, and the layer was put at the interface by hand. The potentials have no explicit long-range electrostatics. PET-MAD's energies favour large dipoles more than r²SCAN's do, so it probably exaggerates differences between layers. The slab's free faces can set its gap. The melt's height is fixed by an assumed volume for each oxide, which the added thickness mostly repeats.", "note": "This is one small glass. Its step scatters from glass to glass by 0.6 to 1.2 V, depending on the layer, so only the mean of many is a prediction. A state's shares are as our DFT code divides it among the atoms, and another division would give other shares.", "caution": "Some of these results are doubtful; see the notes after them.", "zero_of_the_shifts": "The blank only adds HfO₂ to HfO₂, which should shift nothing, yet its vacuum step lies 0.26 ± 0.05 V from that of the stack with no layer, for an unknown cause. So the zero of these shifts is unsure by about that much, and those from the blank were mostly more negative than the measured ones. This layer's mean shift is negative from the blank and positive from the stack with no layer, so the calculation doesn't show which way it moves a threshold.", "threshold_shift_of_all_cells_V": {"mean": -0.138, "standard_error": 0.072, "cells": 128, "mean_from_the_stack_with_no_layer": 0.127}, "r2SCAN": {"vacuum_step_hafnia_less_silica_eV": -1.947, "slab_gap_eV": 3.289, "highest_filled_state_shares": {"O": 0.95, "Si": 0.03, "Hf": 0.0, "Nb": 0.0, "Tb": 0.01}, "lowest_empty_state_shares": {"O": 0.35, "Si": 0.0, "Hf": 0.06, "Nb": 0.58, "Tb": 0.01}, "threshold_shift_V": 0.581, "largest_force_left_eV_per_angstrom": 0.117, "dopants": {"Nb": {"effective_coordination_number": 4.19, "oxygen_bond_angstrom": 1.892, "share_of_its_oxygens_on_Si": 0.39, "share_of_its_oxygens_on_Hf": 0.5}, "Tb": {"effective_coordination_number": 5.35, "oxygen_bond_angstrom": 2.276, "share_of_its_oxygens_on_Si": 0.61, "share_of_its_oxygens_on_Hf": 0.17}}, "Si_O_Si_bridges": 41, "oxygens_on_one_Si": 14, "O_O_bonds": 0}, "structure_from_the_learned_potentials": {"cell_angstrom": [10.5, 10.5, 30.0], "elements": "O O O O O Si Si O Si Si Si Si O O O O O O Si O O O Si O Si Si O Si Si O O O O O O Si O O O O Si O O O O Si Si Si O O O Si Si Si O O O O O O O Si O O O Si O O Si Si O O Hf O O O Hf Hf O O O O Hf O O Hf O O Hf O Hf O O O Hf O O O O O Hf Hf O O O O O O O Hf O O O O O O O Hf Hf Hf Hf O O O O O Hf O O Hf Hf O O Hf Hf O O Hf Hf O Hf Hf O O O Nb O Nb O O O Tb O O O Tb O O O Nb O Tb O O Tb O O Nb", "tags": "000111011101001011000011101100111010001100010100101011000010011110001111122112112121112111222211122221122222211211121122211122222212112112111221111111111111111111111111", "positions_angstrom": [[0.65, 7.372, 8.85], [7.923, 1.244, 9.079], [8.606, 9.774, 6.066], [10.243, 8.546, 17.001], [6.646, 0.145, 16.322], [7.988, 6.623, 10.183], [7.054, 9.508, 6.508], [6.606, 6.312, 10.985], [7.936, 2.846, 9.407], [6.191, 4.713, 11.032], [3.577, 5.791, 7.441], [4.553, 10.455, 11.386], [9.646, 9.429, 8.373], [1.666, 3.479, 5.514], [8.881, 7.95, 10.353], [0.365, 2.667, 7.612], [0.69, 1.065, 11.728], [3.405, 7.192, 10.833], [6.63, 6.561, 7.244], [2.725, 1.775, 7.135], [2.504, 6.864, 6.842], [7.392, 6.573, 8.688], [0.318, 9.912, 16.305], [3.484, 1.159, 14.765], [4.344, 2.082, 13.707], [6.426, 0.661, 8.816], [5.562, 0.345, 10.159], [8.777, 4.155, 11.691], [10.016, 9.482, 6.805], [9.395, 3.806, 5.741], [8.956, 2.899, 10.658], [8.988, 5.442, 10.703], [4.762, 1.161, 12.462], [0.58, 0.2, 6.622], [7.54, 0.33, 14.026], [1.262, 1.297, 7.625], [8.175, 3.65, 8.054], [7.003, 2.709, 5.815], [6.557, 3.604, 9.882], [4.594, 4.763, 10.892], [0.353, 3.848, 6.465], [1.536, 0.612, 9.054], [5.041, 6.431, 7.532], [8.837, 5.838, 15.513], [3.737, 4.37, 6.695], [3.706, 7.784, 12.334], [5.783, 1.675, 6.124], [3.136, 2.977, 6.13], [9.793, 3.882, 12.861], [4.432, 2.27, 5.397], [3.01, 10.439, 10.958], [7.929, 3.869, 6.468], [3.264, 5.621, 10.443], [1.436, 0.176, 10.638], [6.676, 9.743, 8.081], [6.801, 7.912, 6.339], [5.627, 1.62, 7.758], [6.175, 0.134, 5.682], [4.826, 8.96, 12.021], [0.434, 5.36, 7.082], [0.163, 8.031, 6.389], [10.208, 8.494, 9.572], [0.629, 9.25, 10.631], [7.196, 4.195, 12.236], [3.973, 6.27, 13.207], [0.928, 6.899, 7.295], [2.892, 5.455, 8.872], [7.207, 5.324, 6.357], [6.886, 9.662, 14.966], [2.937, 4.913, 13.018], [2.238, 4.984, 11.54], [1.86, 5.223, 14.169], [10.079, 2.253, 18.882], [1.558, 0.201, 22.59], [10.302, 8.306, 24.6], [8.51, 8.73, 19.086], [6.602, 7.91, 19.244], [3.305, 1.618, 23.074], [1.536, 6.672, 19.052], [8.422, 1.082, 18.885], [6.806, 0.248, 24.545], [10.151, 1.412, 20.851], [10.303, 6.866, 23.077], [0.965, 6.06, 16.317], [3.368, 4.016, 20.813], [8.67, 5.132, 20.411], [5.054, 7.981, 22.787], [3.336, 9.346, 20.624], [1.588, 0.075, 20.48], [3.622, 3.47, 13.291], [5.054, 9.454, 24.175], [8.565, 5.453, 22.591], [3.304, 0.249, 24.546], [8.551, 7.979, 22.789], [3.397, 2.656, 19.179], [3.363, 1.368, 20.932], [6.871, 4.085, 20.747], [6.8, 8.307, 24.603], [5.054, 2.732, 22.783], [6.806, 5.497, 24.546], [5.055, 4.204, 24.174], [1.796, 5.233, 20.581], [6.679, 9.333, 20.729], [10.307, 5.498, 24.55], [3.305, 5.499, 24.548], [3.305, 8.309, 24.601], [8.566, 0.201, 22.591], [1.557, 5.451, 22.591], [10.307, 0.247, 24.548], [10.417, 8.023, 19.324], [2.249, 4.391, 18.577], [8.555, 2.73, 22.788], [3.279, 6.64, 20.951], [10.323, 9.413, 20.777], [0.966, 2.404, 14.619], [1.554, 7.979, 22.79], [0.109, 4.186, 19.997], [3.298, 7.897, 19.111], [3.303, 6.869, 23.076], [6.802, 6.868, 23.077], [1.555, 9.454, 24.176], [4.971, 6.634, 19.136], [2.98, 2.333, 17.095], [1.557, 1.648, 19.197], [5.059, 0.205, 22.59], [10.306, 3.057, 24.598], [8.555, 9.453, 24.176], [6.803, 3.058, 24.599], [1.557, 2.73, 22.786], [1.557, 4.203, 24.175], [8.483, 10.38, 20.504], [3.307, 3.057, 24.6], [6.772, 1.354, 20.903], [5.128, 5.159, 20.484], [6.804, 1.62, 23.075], [10.223, 6.618, 20.93], [5.685, 2.554, 14.497], [8.558, 4.203, 24.175], [5.008, 0.017, 20.458], [1.554, 9.206, 18.935], [6.767, 2.607, 19.205], [10.306, 1.616, 23.074], [5.056, 5.454, 22.589], [3.425, 7.906, 17.029], [6.872, 2.692, 17.121], [8.629, 7.287, 16.527], [0.061, 3.538, 17.147], [0.656, 5.155, 17.855], [8.769, 2.574, 14.959], [5.033, 9.178, 18.714], [10.354, 10.174, 14.799], [4.402, 9.854, 16.605], [5.108, 3.82, 18.957], [7.05, 7.126, 17.409], [4.968, 1.29, 18.874], [9.842, 1.216, 13.386], [7.045, 6.568, 20.728], [9.498, 6.224, 18.393], [2.586, 8.337, 13.338], [7.138, 1.934, 15.51], [8.516, 3.647, 19.007], [2.602, 7.161, 15.114], [2.017, 10.001, 16.17], [8.003, 8.505, 15.229], [10.36, 4.346, 14.85], [5.406, 9.033, 14.89], [0.192, 0.866, 17.088], [1.904, 1.506, 15.914]]}, "structure_after_r2SCAN": {"cell_angstrom": [10.5, 10.5, 30.0], "elements": "O O O O O Si Si O Si Si Si Si O O O O O O Si O O O Si O Si Si O Si Si O O O O O O Si O O O O Si O O O O Si Si Si O O O Si Si Si O O O O O O O Si O O O Si O O Si Si O O Hf O O O Hf Hf O O O O Hf O O Hf O O Hf O Hf O O O Hf O O O O O Hf Hf O O O O O O O Hf O O O O O O O Hf Hf Hf Hf O O O O O Hf O O Hf Hf O O Hf Hf O O Hf Hf O Hf Hf O O O Nb O Nb O O O Tb O O O Tb O O O Nb O Tb O O Tb O O Nb", "tags": "000111011101001011000011101100111010001100010100101011000010011110001111122112112121112111222211122221122222211211121122211122222212112112111221111111111111111111111111", "positions_angstrom": [[0.65, 7.372, 8.85], [7.923, 1.244, 9.079], [8.606, 9.774, 6.066], [10.462, 9.057, 17.04], [7.008, 0.477, 16.233], [8.018, 6.666, 10.164], [7.054, 9.508, 6.508], [6.662, 6.359, 11.003], [7.959, 2.844, 9.409], [6.25, 4.757, 11.021], [3.577, 5.791, 7.441], [4.608, 10.51, 11.397], [9.646, 9.429, 8.373], [1.666, 3.479, 5.514], [8.907, 7.988, 10.358], [0.365, 2.667, 7.612], [0.824, 1.158, 11.68], [3.46, 7.255, 10.782], [6.63, 6.561, 7.244], [2.725, 1.775, 7.135], [2.504, 6.864, 6.842], [7.392, 6.573, 8.688], [0.586, 10.389, 16.322], [3.735, 1.463, 14.891], [4.553, 2.233, 13.698], [6.426, 0.661, 8.816], [5.594, 0.417, 10.173], [8.85, 4.215, 11.641], [10.016, 9.482, 6.805], [9.395, 3.806, 5.741], [9.002, 2.927, 10.644], [9.036, 5.479, 10.63], [4.804, 1.193, 12.502], [0.58, 0.2, 6.622], [7.884, 0.696, 13.913], [1.262, 1.297, 7.625], [8.175, 3.65, 8.054], [7.003, 2.709, 5.815], [6.591, 3.607, 9.907], [4.656, 4.831, 10.836], [0.353, 3.848, 6.465], [1.536, 0.612, 9.054], [5.041, 6.431, 7.532], [8.994, 6.149, 15.551], [3.737, 4.37, 6.695], [3.84, 7.852, 12.261], [5.783, 1.675, 6.124], [3.136, 2.977, 6.13], [9.907, 4.017, 12.799], [4.432, 2.27, 5.397], [3.073, 10.428, 10.953], [7.929, 3.869, 6.468], [3.31, 5.672, 10.424], [1.504, 0.189, 10.627], [6.676, 9.743, 8.081], [6.801, 7.912, 6.339], [5.627, 1.62, 7.758], [6.175, 0.134, 5.682], [4.963, 9.007, 11.958], [0.434, 5.36, 7.082], [0.163, 8.031, 6.389], [10.238, 8.519, 9.575], [0.665, 9.278, 10.635], [7.284, 4.258, 12.216], [4.172, 6.369, 13.124], [0.928, 6.899, 7.295], [2.892, 5.455, 8.872], [7.207, 5.324, 6.357], [7.25, 10.024, 14.84], [3.117, 5.026, 13.017], [2.323, 5.084, 11.588], [2.128, 5.363, 14.24], [10.327, 2.831, 18.791], [1.826, 0.865, 22.493], [10.57, 8.97, 24.503], [8.76, 9.35, 19.086], [6.846, 8.562, 19.14], [3.574, 2.281, 22.976], [1.761, 7.279, 18.927], [8.673, 1.676, 18.802], [7.075, 0.911, 24.447], [10.43, 2.062, 20.751], [10.572, 7.53, 22.979], [1.08, 6.625, 16.2], [3.632, 4.666, 20.697], [8.932, 5.765, 20.294], [5.322, 8.644, 22.689], [3.598, 9.988, 20.55], [1.857, 0.706, 20.389], [3.825, 3.596, 13.229], [5.323, 10.118, 24.078], [8.834, 6.116, 22.493], [3.573, 0.912, 24.449], [8.82, 8.642, 22.691], [3.671, 3.298, 19.056], [3.616, 2.023, 20.837], [7.151, 4.724, 20.642], [7.069, 8.97, 24.506], [5.322, 3.396, 22.686], [7.074, 6.16, 24.448], [5.323, 4.867, 24.076], [2.058, 5.88, 20.485], [6.902, 9.973, 20.638], [10.576, 6.161, 24.453], [3.573, 6.162, 24.451], [3.574, 8.972, 24.503], [8.834, 0.864, 22.493], [1.825, 6.114, 22.494], [10.575, 0.91, 24.451], [10.662, 8.647, 19.263], [2.525, 5.051, 18.455], [8.823, 3.393, 22.691], [3.513, 7.3, 20.845], [10.593, 10.063, 20.702], [1.224, 2.745, 14.586], [1.822, 8.643, 22.692], [0.384, 4.824, 19.874], [3.542, 8.519, 19.026], [3.571, 7.532, 22.978], [7.07, 7.531, 22.979], [1.823, 10.117, 24.078], [5.232, 7.272, 19.063], [3.273, 3.056, 16.973], [1.838, 2.255, 19.062], [5.328, 0.868, 22.492], [10.575, 3.72, 24.5], [8.823, 10.116, 24.078], [7.071, 3.722, 24.502], [1.826, 3.393, 22.689], [1.825, 4.866, 24.078], [8.728, 10.996, 20.428], [3.575, 3.721, 24.502], [7.042, 2.001, 20.817], [5.407, 5.791, 20.385], [7.072, 2.283, 22.977], [10.502, 7.24, 20.851], [5.946, 2.734, 14.363], [8.826, 4.866, 24.077], [5.252, 0.66, 20.363], [1.813, 9.808, 18.881], [7.022, 3.228, 19.109], [10.574, 2.28, 22.976], [5.324, 6.117, 22.492], [3.674, 8.358, 16.937], [7.053, 3.145, 17.024], [8.928, 7.697, 16.445], [0.405, 4.045, 17.064], [0.886, 5.72, 17.782], [9.034, 2.919, 15.02], [5.249, 9.804, 18.593], [10.629, 10.53, 14.811], [4.649, 10.257, 16.375], [5.385, 4.472, 18.854], [7.341, 7.756, 17.33], [5.236, 1.946, 18.809], [10.055, 1.509, 13.353], [7.314, 7.206, 20.614], [9.718, 6.795, 18.355], [2.78, 8.431, 13.326], [7.388, 2.282, 15.483], [8.788, 4.25, 18.886], [2.961, 7.303, 15.111], [2.261, 10.546, 16.286], [8.363, 8.855, 15.076], [10.516, 4.684, 14.773], [5.766, 9.415, 14.735], [0.392, 1.375, 17.06], [2.129, 2.042, 16.004]]}, "notes_on_the_results": {"known_limit": "Where our DFT code holds a lanthanide's 4f shell in the core, it uses pslibrary's PAW files with an added f projector. That projector was set by agreement with VASP, so a repeat in VASP isn't wholly independent. "}, "run_times": ["melt and quench of 2 cells with the learned potential PET-MAD, 64 runs (168 atoms): 2,110 to 5,756 s each on 4 vCPUs (AMD EPYC, Intel Xeon).", "r²SCAN relaxation in our DFT code, 128 runs (168 atoms): 141 to 1,227 s each on 16 vCPUs (AMD EPYC, Intel Xeon).", "HSE06 single point in our DFT code, 4 runs (168 atoms): 643 to 1,823 s each on 16 vCPUs (AMD EPYC, Intel Xeon)."]}